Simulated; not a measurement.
{"formula": "Zr2Pd2GaSb", "space_group": "I-42d", "property": "Raman spectrum", "method": {"name": "harmonic modes at Γ, from force constants, Born charges and Raman tensors by perturbation theory in r²SCAN, with Placzek's formula for a powder's areas at 532 nm and 300 K, off resonance", "program": "The DFT code, with our own scripts for the modes, their symmetries and their areas", "known_error": "In our tests on 40 insulators, half of 110 measured Raman lines were met within 1.4%, and nine in ten within 7%."}, "notes": ["Strongest means of largest area. Widths aren't calculated, and a narrow line may stand taller.", "Only a few kinds of bond are examined in naming a mode's motion, so it may also stretch others.", "Polar modes are given at their transverse frequencies, with only the Raman area that is scattered within about 15 cm⁻¹ of those. Their longitudinal and oblique waves scatter at other frequencies, and are left out of the lines, the total and the shares.", "Stability away from Γ wasn't calculated.", "The values leave out spin–orbit coupling.", "The remaining notes are on the crystal's structure and ground state.", "In an intermetallic compound, boride, carbide or silicide of a transition metal, the gap in r²SCAN can be too wide as well as too narrow."], "caution": "Some of these results are doubtful; see the notes after them.", "values": {"lines_allowed_by_symmetry": 20, "strongest_line_cm-1": null, "strongest_line_percent_of_area": null, "strongest_line_efficiency_1e-9_per_cm_per_sr": null, "total_efficiency_1e-9_per_cm_per_sr": null, "lines": [{"frequency_cm-1": 109, "symmetry": "E", "area_percent_of_strongest": null, "kinetic_energy_and_motion": "Sb 47%, Pd 31%, Zr 19%"}, {"frequency_cm-1": 111, "symmetry": "B1", "area_percent_of_strongest": null, "kinetic_energy_and_motion": "Sb 58%, Pd 21%, Zr 21%"}, {"frequency_cm-1": 114, "symmetry": "E", "area_percent_of_strongest": null, "kinetic_energy_and_motion": "Pd 65%, Zr 31%"}, {"frequency_cm-1": 124, "symmetry": "B2", "area_percent_of_strongest": null, "kinetic_energy_and_motion": "Pd 47%, Sb 38%"}, {"frequency_cm-1": 126, "symmetry": "E", "area_percent_of_strongest": null, "kinetic_energy_and_motion": "Pd 27%, Zr 26%, Sb 26%"}, {"frequency_cm-1": 131, "symmetry": "E", "area_percent_of_strongest": null, "kinetic_energy_and_motion": "Ga 68%, Zr 20%"}, {"frequency_cm-1": 138, "symmetry": "A1", "area_percent_of_strongest": null, "kinetic_energy_and_motion": "Pd 75%, Zr 25%"}, {"frequency_cm-1": 138, "symmetry": "E", "area_percent_of_strongest": null, "kinetic_energy_and_motion": "Zr 46%, Sb 35%; stretches Pd–Sb"}, {"frequency_cm-1": 139, "symmetry": "B1", "area_percent_of_strongest": null, "kinetic_energy_and_motion": "Ga 58%, Pd 22%, Zr 19%"}, {"frequency_cm-1": 171, "symmetry": "E", "area_percent_of_strongest": null, "kinetic_energy_and_motion": "Ga 52%, Sb 17%, Zr 16%"}, {"frequency_cm-1": 176, "symmetry": "B2", "area_percent_of_strongest": null, "kinetic_energy_and_motion": "Ga 51%, Sb 18%, Pd 17%"}, {"frequency_cm-1": 181, "symmetry": "B2", "area_percent_of_strongest": null, "kinetic_energy_and_motion": "Pd 48%, Sb 19%, Ga 17%"}, {"frequency_cm-1": 186, "symmetry": "B1", "area_percent_of_strongest": null, "kinetic_energy_and_motion": "Pd 55%, Sb 32%; stretches Pd–Sb"}, {"frequency_cm-1": 192, "symmetry": "A1", "area_percent_of_strongest": null, "kinetic_energy_and_motion": "Zr 75%, Pd 25%"}, {"frequency_cm-1": 195, "symmetry": "E", "area_percent_of_strongest": null, "kinetic_energy_and_motion": "Zr 52%, Pd 32%"}, {"frequency_cm-1": 203, "symmetry": "E", "area_percent_of_strongest": null, "kinetic_energy_and_motion": "Zr 38%, Pd 36%"}, {"frequency_cm-1": 207, "symmetry": "B2", "area_percent_of_strongest": null, "kinetic_energy_and_motion": "Pd 52%, Zr 39%; stretches Pd–Sb"}, {"frequency_cm-1": 212, "symmetry": "B1", "area_percent_of_strongest": null, "kinetic_energy_and_motion": "Zr 58%, Ga 30%"}, {"frequency_cm-1": 219, "symmetry": "E", "area_percent_of_strongest": null, "kinetic_energy_and_motion": "Zr 71%"}, {"frequency_cm-1": 226, "symmetry": "E", "area_percent_of_strongest": null, "kinetic_energy_and_motion": "Zr 51%, Pd 26%, Sb 23%; stretches Pd–Sb"}], "optical_modes_by_where_symmetry_allows_them": {"Raman": "2A1 + 4B1", "Raman and infrared": "4B2 + 10E", "neither Raman nor infrared": "3A2"}, "mean_electronic_permittivity": 18.92}, "structure": {"cell": {"a": 6.266, "c": 12.507}, "sites": [["Zr", "8c", 0, 0, 0.2441], ["Pd", "8d", 0.246, 0.25, 0.125], ["Ga", "4a", 0, 0, 0], ["Sb", "4b", 0, 0, 0.5]], "relaxed_in": "r²SCAN", "starting_structure": "a calculated one from the Open Quantum Materials Database"}, "ground_state": {"method": "r²SCAN", "program": "dft", "energy_above_hull_meV_per_atom": 0, "magnetic_order": "none"}, "notes_on_the_results": {"notes": ["In r²SCAN the least direct gap is only 0.65 eV, under our limit of 0.7 eV, below which a response of third order depends strongly on the gap, and may not be converged. So the lines' areas are unsettled, and nothing that rests on them counts as a value.", "By the unsettled areas, the line of largest area, at 192 cm⁻¹ and of symmetry A1, has an efficiency of 4331 × 10⁻⁹ per cm and steradian, and 23% of the area of all the transverse lines. Together, they have 18439 × 10⁻⁹ per cm and steradian.", "The line at 195 cm⁻¹ is 96% as strong as the strongest, so a small error could make them change places.", "In the vibration at 192 cm⁻¹, with the largest move of an atom taken as 0.1 Å, the first-order changes of length include −0.09 to +0.09 Å for Zr–Pd (2.65 to 2.77 Å long), −0.03 Å for Pd–Ga (2.70 Å long) and +0.03 Å for Pd–Sb (2.73 Å long).", "With a least direct gap of only 0.65 eV in r²SCAN, the Raman strengths are rough, and in our test a gap of 1.2 eV gave ZnO the wrong strongest line. They grow fast as a gap narrows, so any error in the gap shows in them, and a laser of 2.33 eV that is near the real gap, or above it, gives other strengths, by resonance."]}, "run_times": {"this_property": ["r²SCAN DFPT Γ-point phonons, permittivity and Born charges with their ground state (12 atoms, 147 k-points, further k-points of its own for the field's response): 94 s on 16 vCPUs (Intel Xeon).", "r²SCAN DFPT Raman tensors and χ⁽²⁾ with their ground state (12 atoms, 4×4×4 k-mesh, 9×9×9 k-mesh for the density and further k-points of its own for the field's response): 9.6 min on 16 vCPUs (Intel Xeon).", "Together these used 3.0 vCPU-hours."]}}